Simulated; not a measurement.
{"formula": "Y2NiSb4", "space_group": "P-4m2", "property": "orbital make-up of the electronic states", "method": {"name": "r²SCAN+rVV10, with Löwdin's projections of the states", "program": "our DFT code", "known_error": "In our tests on 61 crystals, our DFT code and VASP agreed within 0.05 eV on a centre and 1 point on a share nine times in ten, but another choice of orbitals often changes a share by 10 to 60% of itself, and typically moves a centre by 0.1 eV, or by 0.3 for an early metal's d and 0.7 for a metal's p."}, "notes": ["Our DFT code projects the states on free atoms' orbitals, made orthogonal by Löwdin's method, and our own script averages over energy, so counts and shares are approximate.", "A shell's centre is the mean energy of the middle 80% of its filled states, over all its element's atoms, and its marks are the means around their 10% and 90% points. Its count includes its share of the bonds, so a formally empty shell has one too.", "Energies are from the Fermi level, and states are counted down to −12 eV, or −17 for Y 4d, Sb 5s and Sb 5p. A shell may have gaps between its marks, so its centre is a mean and needn't be a level. Weight in a distant band can pull a mark far out, and the centre too.", "Densities of states are of both spins, and are converged to about 5%, except beside narrow peaks and in dips. Those at the Fermi level are averaged over about 0.1 eV, so beside a steep edge they take in its tail.", "The rest of the states lies in shells that aren't named, such as most elements' outer s, or in no orbital, as between the atoms. Most metals' empty p shells aren't projected on, so their neighbours' counts and shares take in part of that weight.", "The d shell of Y is wide enough to take in part of the neighbours' states, so its weight in the filled states and at the Fermi level can be too high.", "These states are calculated without spin–orbit coupling, which would split Sb 5p."], "structure": {"cell": {"a": 4.294, "c": 9.349}, "sites": [["Y", "2g", 0, 0.5, 0.2347], ["Ni", "1a", 0, 0, 0], ["Sb", "1c", 0.5, 0.5, 0.5], ["Sb", "1d", 0, 0, 0.5], ["Sb", "2g", 0, 0.5, 0.8715]], "relaxed_in": "r²SCAN+rVV10", "starting_structure": "a calculated one, made by putting other elements into a structure from the Materials Project or the Crystallography Open Database and relaxing it with the learned potential PET-OMat"}, "values": {"filled_shells": {"Y 4d": {"electrons_per_atom": 2.2, "centre_eV": -2.58, "lower_mark_eV": null, "upper_mark_eV": -0.5}, "Ni 3d": {"electrons_per_atom": 8.9, "centre_eV": -2.08, "lower_mark_eV": -3.4, "upper_mark_eV": -0.8}, "Sb 5s": {"electrons_per_atom": 1.6, "centre_eV": -9.43, "lower_mark_eV": -11.2, "upper_mark_eV": -5.2}, "Sb 5p": {"electrons_per_atom": 3.5, "centre_eV": -2.9, "lower_mark_eV": -5.8, "upper_mark_eV": -0.8}}, "states_at_the_fermi_level_per_eV_per_atom": 0.41, "mean_states_per_eV_per_atom_in_ranges_from_the_fermi_level": {"−1.5 to 0 eV": 0.71, "−0.3 to 0 eV": 0.46, "0 to 0.3 eV": 0.44, "0 to 1.5 eV": 0.32}, "shares_at_the_fermi_level_percent": {"Sb 5p": 46, "Y 4d": 27, "Ni 3d": 20, "Sb 5s": 3, "the rest": 4}, "states_at_the_fermi_level_per_eV_per_atom_of_its_element": {"Y 4d": 0.39, "Ni 3d": 0.57, "Sb 5s": 0.022, "Sb 5p": 0.33}}, "ground_state": {"method": "r²SCAN+rVV10", "program": "our DFT code", "energy_above_hull_meV_per_atom": 33, "magnetic_order": "none"}, "notes_on_the_results": {"notes": ["Part of Y 4d lies far down, among the s bands, which pull its lower mark down to −8.2 eV, so that isn't given as a value.", "Within 1.5 eV of the Fermi level the density of states, per eV and atom and averaged over about 0.1 eV, is highest (1.07) at the lower end of that range. Within 1.5 eV of the Fermi level it is lowest (0.22) at +1.45 eV."]}, "run_times": {"this_property": ["Our DFT code, r²SCAN+rVV10 single point with density of states (7 atoms, 256 k-points, 1,575-point k-mesh for the density of states): 23 s on 16 vCPUs (AMD EPYC)."]}}